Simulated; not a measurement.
{"formula": "MnH2P2O7", "space_group": "C2/c", "property": "magnetic ordering temperature, exchange couplings and magnons", "method": {"name": "r²SCAN+U (U = 1.7 eV on Mn) fit to collinear orders' energies, with a classical Monte Carlo", "program": "The DFT code and UppASD 6.0.2", "known_error": "On oxides and fluorides with a U it was mostly too low, and came within a quarter of the measured ordering temperature for 7 of 9 in our first test but only 1 of 11 in a second, where it gave 0.1 to 2 times the measured one, and it was far too high for a ferromagnetic iodide."}, "notes": ["The couplings are from the energies of collinear orders, with the relaxed crystal held. 14 runs were made, in cells of up to 48 atoms. The k-meshes have 20 to 45 points.", "The magnons are from linear spin-wave theory without anisotropy.", "The Curie–Weiss temperature is much rougher than an ordering temperature, and can have the wrong sign where couplings compete.", "A coupling's neighbours are the number of such pairs that an atom of its first site has, on average.", "With the same couplings, quantum spins S would have mean-field and Curie–Weiss temperatures (S + 1)/S times as large as these classical ones.", "With a U the couplings and magnons may still be too strong. Classical spins order too low, which can hide that in the temperature.", "The remaining notes are on the crystal's structure and ground state.", "In our tests on oxides of divalent Mn or Ni, the gap in r²SCAN with a U was mostly too narrow, by up to 1.8 eV.", "r²SCAN+U can choose the wrong magnetic order, or give one to a crystal that really has none."], "structure": {"cell": {"a": 7.107, "b": 7.893, "c": 9.412, "beta": 101.03}, "sites": [["Mn", "4a", 0, 0, 0], ["H", "8f", 0.2016, 0.2947, 0.1417], ["P", "8f", 0.1686, 0.3774, 0.687], ["O", "4e", 0, 0.5303, 0.25], ["O", "8f", 0.0935, 0.2246, 0.6033], ["O", "8f", 0.1807, 0.1745, 0.1725], ["O", "8f", 0.2439, 0.0158, 0.8889]], "relaxed_in": "r²SCAN+U (U = 1.7 eV on Mn)", "starting_structure": "a calculated one from the Materials Project"}, "values": {"neel_temperature_K": 3.6, "mean_field_temperature_K": 5.2, "curie_weiss_temperature_K": -5.9, "model_keeps_the_order": true, "magnon_bandwidth_meV": 0.57, "fastest_magnon_speed_km_per_s": 0.38, "slowest_magnon_speed_km_per_s": 0.1, "mean_spins_with_what_they_induce_μB": {"Mn": 5.0}, "chief_couplings": [{"pair": "Mn–Mn", "distance_Å": 4.71, "neighbours": 2, "spins": "parallel", "J_meV": 0.01}, {"pair": "Mn–Mn", "distance_Å": 5.31, "neighbours": 2, "spins": "opposed", "J_meV": -0.15}, {"pair": "Mn–Mn", "distance_Å": 5.31, "neighbours": 2, "spins": "opposed", "J_meV": -0.04}, {"pair": "Mn–Mn", "distance_Å": 6.63, "neighbours": 4, "spins": "opposed", "J_meV": -0.26}, {"pair": "Mn–Mn", "distance_Å": 7.11, "neighbours": 2, "spins": "parallel", "J_meV": -0.01}, {"pair": "Mn–Mn", "distance_Å": 7.74, "neighbours": 2, "spins": "parallel", "J_meV": -0.04}]}, "ground_state": {"method": "r²SCAN+U", "program": "dft", "energy_above_hull_meV_per_atom": 0, "magnetic_order": "antiferromagnetic"}, "notes_on_the_results": {"notes": ["They are fitted to E = −Σ J e·e over pairs of unit vectors, so a positive J favours parallel spins. There are 6 couplings, out to 7.7 Å, which take in those of longer bonds. The fit has no separate term for one bond within that reach. The fit misses the energies by 0.00 meV per spin, where those energies span 1.4 meV per spin.", "All of one atom's couplings add up to: Mn +1.34 meV. In such a sum each counts as positive where it favours this order. In the model, parallel spins lie 1.4 meV per spin above this order, with the structure held.", "In the model this order is stable against every small turn, so no spiral, canting or other order lies lower."]}, "run_times": {"this_property": ["r²SCAN+U single point, 14 runs (spin-polarised): from 8 s (24 atoms, 45 k-points) to 25 s (48 atoms, 24 k-points) on 16 vCPUs (AMD EPYC), summing to 3.4 min.", "UppASD, classical Heisenberg Monte Carlo temperature scan with the model's ground state and spin waves (4 spins and 28 couplings per cell, supercells of some thousands of spins): 35 s on 16 vCPUs (AMD EPYC).", "Together these used 64 vCPU-minutes."]}}